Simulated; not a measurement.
{"formula": "Ca2La5Si2", "space_group": "Cmce", "property": "magnetic ground state among collinear orders", "method": {"name": "r²SCAN", "program": "dft", "known_error": "On metals with no moment on V to Ni or in an f shell in our tests, it told rightly whether a magnet has a net moment or is an antiferromagnet in 4 of 7, gave moments to 7 of 18 that have no magnetic order, and made weak magnets' moments several times too large. Its competing phases and elements may have used any of our builds. Put on one zero, their energies agreed within 0.13 meV per atom in nine of ten, but about one magnetic run in fifty ended in another state."}, "notes": ["The moments are spins alone, and a site's is that within a sphere whose radius is about 0.4 of its atom's shortest bond.", "A label such as La1 counts that element's sites, in the structure's order.", "r²SCAN can give a metal moments that are too large, or that the real one lacks, and can choose the wrong order."], "caution": "Some of these results are doubtful; see the notes after them.", "structure": {"cell": {"a": 20.781, "b": 7.86, "c": 7.855}, "sites": [["Ca", "8d", 0.2326, 0, 0], ["La", "4a", 0, 0, 0], ["La", "16g", 0.1023, 0.1821, 0.3201], ["Si", "8f", 0, 0.1107, 0.6119]], "relaxed_in": "r²SCAN", "starting_structure": "a calculated one from the Alexandria database"}, "values": {"magnetic_order": "antiferromagnetic", "kind_of_order_is_decided_in_this_method": false, "net_moment_μB_per_formula_unit": 0.0, "site_moments_μB": {"Ca": [0.11, -0.11, 0.02, -0.02], "La1": [0.2, -0.2], "La2": [0.22, -0.22, 0.07, -0.07, 0.0]}, "list_of_orders": [{"order": "parallel spins", "energy_meV_per_magnetic_atom": 0}, {"order": "the ground state's order (spins opposed in none of the La1–La2 pairs at 3.57 Å and half of the La1–La1 pairs at 5.55 Å)", "energy_meV_per_magnetic_atom": 0.6}, {"order": "parallel spins (0.2 μB on only 1/5 of the La)", "energy_meV_per_magnetic_atom": 1.1}]}, "ground_state": {"method": "r²SCAN", "program": "dft", "energy_above_hull_meV_per_atom": 82}, "notes_on_the_results": {"notes": ["By their coarse meshes of k-points, the list's energies can be several meV off.", "The magnetic order is undecided, since the lowest states are too close to rank with confidence. One of them has a net moment of 1.1 μB per formula unit, and the values are for another. Spins are parallel out to 3.59 Å, and opposed in half of the La1–La1 pairs at 5.56 Å and in all of the La2–La2 pairs at 5.85 Å. The spins form alternating (111) layers, 5.4 Å apart.", "This is the lowest state found from 78 collinear starts. The list's distances and energies, per magnetic atom, are from rougher runs with fewer k-points, on the structure relaxed from parallel spins. With the two compared states relaxed and with the full k-points, this state lies 1.3 meV per magnetic atom below parallel spins. The list leaves out further states, from +3.5 up. The atoms that count as magnetic here are 2/5 of the La.", "In its magnetic order, a distortion shifts atoms by up to 0.03 Å, which is averaged out in the structure that is given."]}}